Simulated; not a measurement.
{"formula": "Ba2Zn3In", "space_group": "Fmmm", "property": "optical response and colour of a metal", "method": {"name": "r²SCAN", "program": "dft", "known_error": "In our tests on 21 metals, its reflectance near 633 nm missed the measured one by 4 percentage points in the median, but by 19 to 28 in copper, TiN and AuAl₂, and in an earlier test by 38 in VN."}, "notes": ["The spectrum is that of independent particles, without local fields or spin–orbit coupling. The free electrons' damping isn't calculated, but taken as 0.1 eV. The transitions between bands are smeared by 0.1 eV, and their lifetimes, which would smooth peaks and dips, are left out.", "A reflectance is a flat surface's at normal incidence, and the colour is that of its mirror reflection in daylight. They and ε are means over polarisations. The film is free-standing and has that mean ε, and the sunlight is AM1.5G. The sphere is far smaller than the wavelength, and a value for a range is a mean over photon energy. The dip is the lowest clear local minimum from 390 to 750 nm, and its place is only rough.", "The lowest plasmon is taken as the first energy at which ε₁ rises through zero with an ε₂ under 2, or under 5 if that zero is sharp. The strongest peak of energy loss can lie far higher. Over 8 eV ε₁ often grazes zero, so the plasmon can be many eV wide, and another zero could have counted. Its energy hasn't been tested against measurement."], "caution": "The crystal's structure or ground state is in some doubt; see the notes after the results.", "structure": {"cell": {"a": 9.4, "b": 9.413, "c": 16.496}, "sites": [["Ba", "8f", 0.25, 0.25, 0.25], ["Ba", "8g", 0.2349, 0, 0], ["Zn", "8i", 0, 0, 0.1648], ["Zn", "16m", 0, 0.2486, 0.0809], ["In", "8i", 0, 0, 0.337]], "relaxed_in": "r²SCAN", "starting_structure": "a calculated one from the Alexandria database"}, "values": {"unscreened_plasma_energy_of_free_electrons_eV": 3.3, "least_unscreened_plasma_energy_over_polarisations_eV": 2.62, "polarisation_of_plasmon_and_onset": "along b", "lowest_plasmon_eV": 9.36, "interband_onset_eV": null, "reflectance_percent": {"450 nm": 35, "550 nm": 47, "633 nm": 59, "650 nm": 60}, "permittivity_at_633_nm": {"ε1": -6.7, "ε2": 6.6}, "dip_in_reflectance": {"wavelength_nm": 500, "reflectance_percent": 31}, "interband_ε2": {"0.5 eV": 61, "0.75 eV": 40, "1 eV": 32, "1.25 eV": 23, "1.5 eV": 14, "2 eV": 6.0, "3 eV": 8.0, "5 eV": 4.6}, "plasmonic_quality_−ε1/ε2_at_633_nm": 1.0, "colour_CIELAB": {"L*": 74, "a*": 11, "b*": 15, "C*": 18}, "sunlight_absorbed_by_an_opaque_piece_percent": 40, "daylight_through_a_10_nm_film_percent": 58, "width_of_hyperbolic_range_eV": 0.0, "absorption_of_a_small_sphere_in_water_um2_per_um3": {"400 to 700 nm": 30, "700 to 1350 nm": 8.1}, "mean_interband_ε2_from_800_to_2500_nm": 32}, "ground_state": {"method": "r²SCAN", "program": "dft", "energy_above_hull_meV_per_atom": 72, "magnetic_order": "none"}, "notes_on_the_results": {"notes": ["The free electrons' plasma energy is 3.30 eV (2.6 along a, 3.7 along b and 3.5 along c). The plasmon is given for light polarised along b, where the crystal conducts best. That polarisation's ε₁ first rises through zero at 2.55 eV, but with an ε₂ of 5.9 that is too damped to count as a plasmon. The lowest zero that is sharp, or has little loss, is the plasmon at 9.36 eV. By axis, the lowest plasmons are: none under 8 eV (a zero at 2.12 eV is too damped) along a, none under 8 eV (a zero at 2.55 eV is too damped) along b and 2.39 eV along c.", "Up to 8 eV, the mean ε₂ of the transitions between bands has local peaks of 7.9 at 3.0 eV and 5.8 at 5.3 eV. For light polarised along b, the ε₂ of the transitions between bands is already over 1 at 0.3 eV, the lowest energy that is looked at, so no onset is given. A clear window, in which it stays under 1 just above the plasmon, is looked for only where the plasmon lies under 5 eV.", "At 633 nm, by axis, ε is −0.77 + 5.2i along a, −11 + 7.4i along b and −8.6 + 7.2i along c. Depending on the polarisation, it reflects 35% along a, 74% along b and 68% along c, a contrast of 39 points.", "Between 0.5 and 5 eV, a small sphere of it in water absorbs with its most prominent peak at 2.29 eV, where its cross-section for each volume is 46 μm² per μm³ and ε is −4.4 + 4.1i for the polarisation that absorbs most. By 5 eV that cross-section has risen further, to 90. The sphere's plasmon needs ε₁ near −3.5 and a small ε₂.", "From 2.73 eV to 5.32 eV, ε₁ is negative for one polarisation and positive for another, and that is the widest of several such stretches. But to count as hyperbolic it has to be larger in size than ε₂ in both, and no such range is 0.05 eV wide. Within that stretch it comes nearest at 5.10 eV, where ε is 3.7 + 6.8i along a, −1.8 + 3.8i along b and −2.2 + 4.0i along c.", "The remaining notes are on the crystal's structure and ground state.", "Another structure of this formula, one from Alexandria in space group Cm, lies 9 meV per atom below the crystal."]}, "run_times": {"this_property": ["r²SCAN single point with independent-particle optics (12 atoms, 192 k-points, 48-point k-mesh for the optics, 189 bands, k·p interpolation between the k-points): 3.0 min on 4 vCPUs (AMD EPYC)."]}}